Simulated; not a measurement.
{"formula": "HfB2O5", "space_group": "P2_1/c", "property": "refractive index and optical absorption", "method": {"name": "r²SCAN by independent particles, moved to HSE06's gap, without excitons, local fields, phonons or spin–orbit coupling", "program": "dft", "known_error": "In our tests on 54 crystals with direct gaps over 1.2 eV, it missed the refractive index measured below the gap by 3% on average, while Abbe numbers were about a quarter too high, and absorption near the edge was often only half the measured."}, "notes": ["The onsets share the error of HSE06's gap. In our tests on 19 crystals other than halides to which it gave over 6 eV, HSE06 missed the measured gap, mostly an edge of absorption, by 0.65 eV on average, and was usually too narrow.", "Coordinates of k are in the reciprocal axes of the conventional cell.", "The remaining notes are on the crystal's structure and ground state.", "The gap in r²SCAN is typically 20 to 30% too narrow, by our tests."], "values": {"refractive_index_at_long_wavelengths": 1.89, "electronic_permittivity": 3.57, "refractive_index_at_589_nm": 1.91, "refractive_index_at_589_nm_by_polarisation": {"at 27° from a": 1.9, "along b": 1.91, "at 26° from c": 1.92}, "birefringence_at_long_wavelengths": 0.015, "birefringence_at_589_nm": 0.016, "abbe_number": 66, "onset_of_direct_absorption_at_1_per_μm_eV": 6.46, "onset_above_band_gap_eV": 0.19, "onset_of_direct_absorption_at_10_per_μm_eV": 6.76, "direct_absorption_at_589_nm_per_μm": 0, "efficiency_of_an_ideal_solar_cell_0.5_μm_thick_by_direct_absorption_percent": 0.0}, "structure": {"cell": {"a": 4.384, "b": 6.906, "c": 8.97, "beta": 90.72}, "sites": [["Hf", "4e", 0.0012, 0.1123, 0.1707], ["B", "4e", 0.4643, 0.0869, 0.6664], ["B", "4e", 0.4727, 0.7293, 0.5764], ["O", "4e", 0.2132, 0.5903, 0.8206], ["O", "4e", 0.2315, 0.5971, 0.532], ["O", "4e", 0.3051, 0.1551, 0.8082], ["O", "4e", 0.3294, 0.6047, 0.1503], ["O", "4e", 0.3471, 0.2217, 0.5547]], "relaxed_in": "r²SCAN", "starting_structure": "a calculated one from the Materials Project"}, "ground_state": {"method": "r²SCAN", "program": "dft", "energy_above_hull_meV_per_atom": 0, "magnetic_order": "none"}, "notes_on_the_results": {"notes": ["Every transition is moved up by 1.28 eV, which makes the least direct gap 6.42 eV, as in HSE06. The band gap in HSE06 is 6.27 eV, and without phonons nothing is absorbed between the two.", "The transition across r²SCAN's least direct gap, at a point near k = (0.03, 0.19, −0.11), is weak: its Kane energy 2|p|²/m is 0.06 eV, as a mean over polarisations. No transition at that point up to 3.0 eV higher has a mean Kane energy of 1 eV.", "Some polarisation reaches 1 per μm at 6.43 eV, and at 6.55 eV all of them do, a spread of 0.12 eV. The first polarisation lies at 37° from a and the last along b, 90° apart.", "Up to 13 eV, the mean ε₂, smoothed, has peaks of 1.4 at 7.2 eV and 4.7 at 10.7 eV."]}, "run_times": {"this_property": ["HSE06 single point with band energies (32 atoms, 24 k-points, bands at 3 k-points): 32 s on 16 vCPUs (AMD EPYC).", "r²SCAN single point with independent-particle optics (32 atoms, 60 k-points, 91 empty bands): 11 min on 4 vCPUs (AMD EPYC).", "r²SCAN single point with independent-particle optics (32 atoms, 60 k-points, 1 k-point for the optics, 70 empty bands): 13 s on 16 vCPUs (AMD EPYC).", "Together these used 57 vCPU-minutes."]}}